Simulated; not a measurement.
{"material": "amorphous Zr₈₀Te₂₀ oxide", "family": "optical oxide films and glasses", "design": {"base": "Zr", "second": "Te", "second_percent": 20, "third": null, "third_percent": 0, "fourth": null, "fourth_percent": 0}, "nominal_atomic_percent": {"O": 66.67, "Te": 6.67, "Zr": 26.67}, "method": "One cell of this glass, which learned potentials quenched from the melt and DFT then relaxed. One cell's values scatter about the glass's. Springs kept the hot anions from pairing. So fast a quench leaves more disorder than a real glass has, and the composition may really crystallise or unmix. VASP then calculated the cells in r²SCAN+rVV10 at one k-point, without spin. A cell counts as relaxed if no force is over 0.15 eV/Å. A learned potential proposes how the ions follow a strain or a field, and directions in which it slides are pinned. That can leave one cell's modulus a fifth too high. The moduli are Voigt's averages, an upper bound. Neighbours are counted within 1.32 times the cation's usual distance to its three nearest anions, and their means are over the cations. The mean bond length averages each kind of bond's median. The formation energy is from the elements' crystals and molecules, whose runs had their own cutoff and k-meshes, with no correction. The electrons' responses are plain r²SCAN's. The spectrum is of independent electrons on a finer mesh, with the empty bands raised by HSE06's shift. Tauc's line is fitted where α is 30,000 to 200,000 per cm, and no gap is given where it ends well below the cells' lowest transitions. The index is at 633 nm, from ε∞ in a finite field, with that spectrum's dispersion.", "check_against_measurements": {"summary": "Against measurements on dense films and bulk glasses of oxides and oxynitrides, this method's mean error, and its root-mean-square error in a change, were: density 1% low and 5% (45 cases); Young's modulus 18% low and 21% (29 cases); index 1% high and 3% (34 cases); dielectric constant κ 3% low and 37% (76 cases); Tauc gap 13% low and 23% (31 cases, and 1 with no value). Over amorphous materials of all sorts, they were 1% high and 2% for 50 bond lengths, and 1% high and 13% for 53 coordination numbers. No formation energy or thermal conductivity was compared.", "properties": {"density": {"bar": "met", "least_change_taken_as_resolved": "12%"}, "Young's modulus": {"bar": "missed, with an error in a change of 21% (23% among films), against a bar of 11% and 64% for predicting no change", "least_change_taken_as_resolved": "26%"}, "refractive index": {"bar": "missed, with an error in a change of 4.1% among films, against a bar of 3.5% and 19% for predicting no change", "least_change_taken_as_resolved": "7%"}, "dielectric constant κ": {"bar": "missed, with an error in a change of 37% (45% among films), against a bar of 15% and 90% for predicting no change", "least_change_taken_as_resolved": "57%"}, "Tauc gap": {"bar": "missed, with an error in a change of 23%, against a bar of 9% and 39% for predicting no change", "least_change_taken_as_resolved": "26%"}, "mean bond length": {"bar": "missed, with an error in a change of 2.7% among films, against a bar of 2% and 22% for predicting no change", "least_change_taken_as_resolved": "4%"}, "mean coordination number": {"bar": "missed, with an error in a change of 13% (15% among films), against a bar of 10% and 69% for predicting no change", "least_change_taken_as_resolved": "17%"}}}, "caution": "Some of these results are doubtful; see the notes after them.", "atoms_in_the_cell": {"O": 68, "Te": 7, "Zr": 27}, "density_g_per_cm3": 5.585, "youngs_modulus_gpa": 91.133, "mean_coordination": 6.088, "mean_bond_length_angstrom": 2.108, "formation_energy_ev_per_atom": -3.131, "bulk_modulus_gpa": 86.914, "shear_modulus_gpa": 34.384, "failures": [], "structure_from_the_learned_potential": {"cubic_cell_side_angstrom": 10.971, "positions_angstrom": {"O": [[8.154, 10.921, 9.462], [7.345, 0.256, 5.508], [5.005, 5.688, 10.013], [3.513, 8.945, 2.542], [2.046, 8.88, 8.445], [2.684, 0.349, 2.509], [10.535, 1.718, 8.804], [1.104, 1.475, 6.909], [7.772, 3.81, 4.87], [9.374, 1.663, 4.859], [6.251, 5.994, 3.902], [0.454, 10.916, 4.297], [8.76, 2.124, 10.689], [2.367, 6.546, 2.581], [8.847, 4.43, 8.531], [6.766, 0.592, 2.544], [5.18, 0.084, 6.942], [0.599, 2.558, 3.718], [7.526, 5.578, 0.497], [0.114, 7.094, 1.042], [9.945, 4.787, 0.01], [7.977, 8.651, 5.101], [4.675, 1.5, 1.127], [5.145, 7.064, 1.533], [1.122, 6.561, 6.878], [5.777, 3.096, 3.142], [5.414, 7.776, 5.585], [10.105, 3.711, 6.293], [3.84, 3.204, 10.281], [6.413, 3.598, 8.828], [9.153, 10.356, 3.373], [10.509, 9.597, 9.706], [0.929, 8.714, 3.063], [0.858, 8.982, 5.826], [1.92, 0.701, 9.675], [3.753, 6.83, 7.596], [8.382, 8.08, 0.071], [10.183, 7.475, 4.692], [8.959, 2.502, 2.712], [2.708, 10.74, 6.117], [8.654, 5.877, 6.345], [8.272, 7.662, 2.582], [3.629, 10.401, 0.234], [1.089, 2.83, 10.783], [6.588, 2.899, 0.428], [5.02, 8.511, 9.501], [8.082, 2.01, 7.414], [10.199, 6.983, 8.898], [3.472, 2.391, 7.758], [3.419, 2.981, 4.779], [8.825, 10.914, 0.974], [10.026, 10.539, 6.849], [0.742, 5.092, 4.597], [3.712, 5.401, 4.178], [2.963, 8.083, 4.765], [0.427, 0.672, 1.108], [5.818, 2.561, 5.825], [4.496, 10.94, 4.332], [0.513, 4.448, 2.067], [7.182, 6.943, 8.91], [0.906, 4.409, 8.558], [2.886, 3.146, 1.825], [9.163, 5.424, 3.2], [5.99, 9.106, 3.289], [6.257, 9.896, 0.744], [6.75, 9.197, 7.359], [5.935, 5.247, 6.662], [5.715, 0.507, 9.51]], "Te": [[0.87, 4.664, 0.264], [4.933, 3.425, 1.355], [4.586, 4.202, 8.845], [8.987, 8.447, 9.202], [1.799, 8.017, 1.527], [2.122, 7.001, 8.45], [4.182, 10.266, 9.388]], "Zr": [[1.589, 2.447, 8.663], [8.092, 6.704, 4.527], [7.764, 9.533, 2.116], [10.144, 0.53, 10.375], [4.525, 7.254, 3.506], [2.123, 3.972, 3.554], [10.381, 0.986, 2.868], [10.352, 5.389, 7.56], [8.075, 3.933, 10.332], [4.765, 10.594, 2.218], [6.018, 9.696, 5.32], [7.367, 1.823, 4.141], [5.768, 7.363, 7.566], [3.972, 1.48, 6.045], [9.896, 9.482, 5.034], [5.32, 4.328, 4.767], [2.416, 1.285, 0.733], [7.084, 0.859, 0.2], [7.565, 4.026, 6.939], [7.043, 0.257, 7.752], [2.337, 10.041, 4.181], [10.014, 1.702, 6.772], [9.934, 3.775, 4.144], [6.17, 7.124, 10.866], [1.205, 7.081, 4.725], [9.242, 6.35, 1.406], [1.137, 10.32, 7.278]]}}, "structure_relaxed_by_dft": {"cubic_cell_side_angstrom": 10.973, "positions_angstrom": {"O": [[8.223, 10.955, 9.44], [7.393, 0.234, 5.509], [4.893, 5.531, 10.159], [3.516, 8.966, 2.527], [2.082, 8.868, 8.442], [2.691, 0.355, 2.517], [10.521, 1.824, 8.797], [1.122, 1.467, 6.956], [7.78, 3.831, 4.86], [9.377, 1.68, 4.861], [6.246, 5.989, 3.873], [0.454, 10.918, 4.354], [8.797, 2.145, 10.707], [2.375, 6.573, 2.542], [8.843, 4.44, 8.532], [6.795, 0.623, 2.533], [5.215, 0.084, 6.932], [0.61, 2.557, 3.759], [7.513, 5.562, 0.511], [0.116, 7.095, 1.055], [9.939, 4.797, 0.034], [7.975, 8.64, 5.121], [4.665, 1.514, 1.112], [5.129, 7.082, 1.526], [1.158, 6.543, 6.9], [5.779, 3.123, 3.097], [5.415, 7.781, 5.533], [10.107, 3.738, 6.287], [3.577, 3.142, 10.129], [6.36, 3.579, 8.819], [9.158, 10.357, 3.392], [10.546, 9.624, 9.703], [0.927, 8.727, 3.067], [0.839, 8.968, 5.872], [1.749, 0.666, 9.699], [3.772, 6.833, 7.634], [8.411, 8.07, 0.055], [10.18, 7.484, 4.709], [8.985, 2.508, 2.712], [2.714, 10.739, 6.116], [8.636, 5.884, 6.359], [8.273, 7.674, 2.595], [3.635, 10.435, 0.209], [0.986, 2.794, 10.833], [6.589, 2.885, 0.42], [5.032, 8.516, 9.516], [8.089, 2.027, 7.391], [10.23, 7.022, 8.89], [3.488, 2.403, 7.694], [3.449, 2.979, 4.757], [8.872, 10.908, 0.952], [10.028, 10.569, 6.889], [0.748, 5.11, 4.601], [3.697, 5.414, 4.17], [2.96, 8.097, 4.758], [0.444, 0.659, 1.159], [5.855, 2.533, 5.745], [4.509, 10.945, 4.323], [0.494, 4.425, 2.1], [7.047, 6.779, 8.904], [0.902, 4.407, 8.575], [2.879, 3.145, 1.823], [9.162, 5.443, 3.195], [6.014, 9.131, 3.27], [6.276, 9.938, 0.745], [6.759, 9.183, 7.363], [5.91, 5.234, 6.614], [5.758, 0.476, 9.505]], "Te": [[0.852, 4.633, 0.302], [4.956, 3.399, 1.372], [4.525, 4.167, 8.828], [9.058, 8.501, 9.236], [1.775, 8.039, 1.523], [2.138, 6.999, 8.471], [4.231, 10.262, 9.393]], "Zr": [[1.63, 2.471, 8.714], [8.081, 6.702, 4.529], [7.79, 9.547, 2.105], [10.233, 0.614, 10.376], [4.513, 7.256, 3.481], [2.118, 3.961, 3.568], [10.395, 0.985, 2.91], [10.357, 5.395, 7.56], [8.078, 3.94, 10.329], [4.782, 10.593, 2.207], [6.036, 9.698, 5.313], [7.385, 1.824, 4.149], [5.773, 7.36, 7.524], [4.005, 1.458, 6.005], [9.878, 9.496, 5.079], [5.316, 4.349, 4.761], [2.405, 1.288, 0.752], [7.137, 0.853, 0.191], [7.559, 4.028, 6.94], [7.092, 0.256, 7.737], [2.344, 10.047, 4.18], [10.058, 1.737, 6.777], [9.933, 3.796, 4.125], [6.111, 7.014, 10.831], [1.195, 7.095, 4.763], [9.23, 6.377, 1.399], [1.15, 10.33, 7.309]]}}, "notes_on_the_results": {"known_limit": "In the comparison with measurements, five of nine films with much La or Zr had a calculated κ of 1.6 to 1.8 times the measured one, though two of LaLuO₃ had a third too little. So a rise in κ that comes from adding either may not be real. "}, "run_times": ["melt and quench on the learned potential PET-MAD-S 1.6 (with VASP's single points, to correct its pressure), 6 runs (99 to 102 atoms): 7,206 to 8,505 s each on 4 vCPUs (AMD EPYC).", "r²SCAN+rVV10 relaxation in VASP, 6 runs (99 to 102 atoms): 477 to 979 s each on 16 vCPUs (AMD EPYC, Intel Xeon).", "r²SCAN response to a field in VASP, 4 runs (99 to 102 atoms): 1,332 to 3,825 s each on 16 vCPUs (AMD EPYC, Intel Xeon).", "r²SCAN+rVV10 force constants in VASP, 4 runs (99 to 102 atoms): 451 to 708 s each on 16 vCPUs (AMD EPYC, Intel Xeon).", "r²SCAN+rVV10 elastic constants in VASP, 5 runs (99 to 102 atoms): 743 to 1,941 s each on 16 vCPUs (AMD EPYC, Intel Xeon).", "HSE06 levels in VASP, 4 runs (99 to 102 atoms): 204 to 379 s each on 16 vCPUs (AMD EPYC, Intel Xeon).", "r²SCAN optical spectrum in VASP, 4 runs (99 to 102 atoms): 691 to 1,990 s each on 16 vCPUs (AMD EPYC, Intel Xeon).", "r²SCAN+rVV10 elastic constants in VASP, with no result: 1,128 s on 16 vCPUs (AMD EPYC)."]}